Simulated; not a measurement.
{"formula": "BaZnF4", "space_group": "Cmc2_1", "property": "quasiparticle band gap", "method": {"name": "G₀W₀ from r²SCAN, without phonons or spin–orbit coupling, but for the values that name the coupling", "program": "dft", "known_error": "In our tests on 11 crystals to which it gave over 7 eV, G₀W₀ from r²SCAN missed the measured band gap by 0.45 eV on average and by up to 0.9, and was too wide in all five oxides and too narrow in three of four fluorides."}, "notes": ["For the gap with spin–orbit coupling, each band edge is moved as the coupling moves it in r²SCAN.", "Excitons absorb light below this gap: in our calculations on halides by 0.1 eV in a network with a narrow gap, as in PbI₂, and by 0.5 to 2.3 eV where the gap is wide or the complexes are separate, as in NaCl, LiF and Cs₂TiBr₆.", "The DFT code gives the quasiparticle levels, and our own scripts extrapolate them in plane waves and k-points and interpolate them onto a denser mesh of k-points.", "Coordinates of k are in the reciprocal axes of the conventional cell."], "caution": "Some of these results are doubtful; see the notes after them.", "structure": {"cell": {"a": 4.212, "b": 14.497, "c": 5.823}, "sites": [["Ba", "4a", 0, 0.1463, 0], ["Zn", "4a", 0, 0.4122, 0.0375], ["F", "4a", 0, 0.0777, 0.5483], ["F", "4a", 0, 0.3012, 0.2394], ["F", "4a", 0, 0.3312, 0.767], ["F", "4a", 0, 0.4718, 0.3615]], "relaxed_in": "r²SCAN", "starting_structure": "a measured one from the Crystallography Open Database"}, "values": {"band_gap_eV": 8.95, "gap_type": "indirect, but nearly direct", "valence_top_at": "zone-boundary point k = (0.5, 0.5, 0)", "conduction_bottom_at": "Γ", "least_direct_gap_eV": 8.99, "least_direct_gap_at": "Γ", "numerical_error_eV": 0.13, "quasiparticle_weight_at_valence_top": 0.81, "quasiparticle_weight_at_conduction_bottom": 0.88, "gap_between_the_same_states_in_r²SCAN_eV": 5.45, "gap_between_the_same_states_with_bare_exchange_eV": 18.2, "band_gap_with_spin_orbit_eV": 8.94, "least_direct_gap_with_spin_orbit_eV": 8.98}, "ground_state": {"method": "r²SCAN", "program": "dft", "energy_above_hull_meV_per_atom": 2, "band_gap_eV": 5.44, "magnetic_order": "none"}, "notes_on_the_results": {"notes": ["Other k-points, in another valley or along a flat band, lie so near an edge in energy that whether the gap is direct is too close to tell. Taken at face value, the valence band is 0.02 eV lower at a point near k = (0.4, 0, 0) than at the zone-boundary point k = (0.5, 0.5, 0).", "In r²SCAN the valence-band top is at Γ, where G₀W₀'s band is too near its own top to tell which is higher.", "On 36 k-points, with the screening and the empty bands cut off at 100 eV, G₀W₀'s gap is an unconverged 8.73 eV. Extrapolating the mesh, from 15 and 36 points, changes that by +0.01 eV. Extrapolating the basis, by runs with harder PAW files and cutoffs of up to 260 eV on a coarser mesh, and by a remainder that is fitted to higher cutoffs in small cells, changes it by +0.21 eV. An edge lies between the mesh's points, where the correction is interpolated. The numerical error is about ±0.13 eV, mostly from the basis.", "Leaving out phonons usually makes so wide a gap wider than the real one, but G₀W₀ itself can fall short here, and the two errors then partly cancel: against measured gaps with the phonons' narrowing removed, G₀W₀ from r²SCAN was 0.3 eV too narrow in MgO and 0.9 in LiF.", "Spin–orbit coupling changes r²SCAN's gap by under 0.02 eV."]}, "run_times": {"this_property": ["G₀W₀@r²SCAN quasiparticle energies with their ground state, 5 runs (12 atoms): from 17 s (2×2×2 k-mesh, 454 bands, 100 eV screening cutoff) to 93 s (2×2×2 k-mesh, 914 bands, 165 eV screening cutoff) on 4 vCPUs (Intel Xeon), summing to 4.7 min.", "G₀W₀@r²SCAN quasiparticle energies with their ground state (12 atoms, 2×2×2 k-mesh, 1,750 bands, 260 eV screening cutoff): 1.7 min on 16 vCPUs (Intel Xeon).", "r²SCAN single point with band energies, 2 runs (12 atoms, 48 k-points): 11 s (bands at 1 k-point) and 13 s (bands at 11 k-points) on 4 vCPUs (Intel Xeon).", "r²SCAN+SOC single point with band energies (12 atoms, 48 k-points, with a search for the band edges over many further k-points): 26 s on 16 vCPUs (Intel Xeon).", "Together these used 55 vCPU-minutes."]}}